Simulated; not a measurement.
{"formula": "Ca5In2", "space_group": "R-3m", "property": "Bader charges", "method": {"name": "r²SCAN, with Bader's analysis of the density", "program": "our DFT code", "known_error": "In our tests on over 100 crystals, our DFT code's and VASP's mean charges of an element differed by 0.01 e in the median, and by about 0.3 e at most, in perchlorates, where our DFT code's match a calculation with all the electrons."}, "notes": ["Sites are numbered by element in the order of the structure's list, and are given only where an element's atoms differ by 0.05 e or more.", "A Bader charge is not an oxidation state: in a salt it's usually smaller, and in an alloy it also counts how the atoms share the space.", "Our own script averages the atoms' charges, and gives any maximum of the density on a bond between two like atoms of a non-metal or metalloid to those atoms.", "Electrons between the atoms, as in an electride, count as an atom's unless the density has a maximum there."], "caution": "The crystal's structure or ground state is in some doubt; see the notes after the results.", "structure": {"cell": {"a": 5.523, "c": 26.611}, "sites": [["Ca", "3a", 0, 0, 0], ["Ca", "6c", 0, 0, 0.1334], ["Ca", "6c", 0, 0, 0.3891], ["In", "6c", 0, 0, 0.2581]], "relaxed_in": "r²SCAN", "starting_structure": "a calculated one from the Alexandria database"}, "values": {"mean_charges_e": {"Ca": 1.24, "In": -3.09}, "charges_of_unlike_sites_e": {"Ca1": 1.18, "Ca2": 1.24, "Ca3": 1.26}, "mean_basin_volumes_Å3": {"Ca": 18.7, "In": 70.4}}, "ground_state": {"method": "r²SCAN", "program": "our DFT code", "energy_above_hull_meV_per_atom": 12, "magnetic_order": "none"}, "notes_on_the_results": {"notes": ["The remaining notes are on the crystal's structure and ground state.", "The ground state's bands, in r²SCAN, touch or overlap only slightly, and that functional can close a real gap."]}, "run_times": {"this_property": ["Our DFT code, r²SCAN single point with Bader charges (7 atoms, 392 k-points): 18 s on 4 vCPUs (Intel Xeon)."]}}